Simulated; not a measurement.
{"formula": "ScFe3Si2", "space_group": "P6/mmm", "property": "magnetocrystalline anisotropy and orbital moments", "method": {"name": "r²SCAN with spin–orbit coupling, in the projected form, by second variation, summed by tetrahedra, without the spins' canting", "program": "dft", "known_error": "On 20 ferromagnetic metals in our tests, given their measured structures and orders, it had the measured easy direction for 16 and the anisotropy constant within a factor of two for 10, but another order can reverse its sign. r²SCAN has no unique form for spins that can tilt. On 60 random magnets with small cells, in the DFT code but with smearing, older PAW data and coarser k-meshes, the spin–orbit part in its multicollinear form, which we trust less, differed from the projected form's by a median of 21%, and had the other sign for 6."}, "notes": ["The anisotropy is for 0 K, and includes the dipolar energy. We haven't tested the orbital moments against measurements.", "The remaining notes are on the crystal's structure and ground state.", "r²SCAN puts the magnetic metals Cr, Fe and Co too low in energy beside many of their compounds, so one that has been made can seem unstable, most of all where that element is among its competing phases.", "r²SCAN can give a metal moments that are too large, or that the real one lacks, and can choose the wrong order."], "caution": "Some of these results are doubtful; see the notes after them.", "structure": {"cell": {"a": 4.954, "c": 3.79}, "sites": [["Sc", "1a", 0, 0, 0], ["Fe", "3g", 0.5, 0, 0.5], ["Si", "2c", "1/3", "2/3", 0]], "relaxed_in": "r²SCAN", "starting_structure": "a calculated one from the Alexandria database"}, "values": {"anisotropy_constant_MJ_per_m3": -0.52, "anisotropy_energy_meV_per_magnetic_atom": -0.087, "easy_plane_at_right_angles_to": "c", "direction_is_clear_of_the_k_point_error": true, "orbital_moments_μB": {"spins along c": {"Fe": 0.048}, "spins along a": {"Fe": 0.045}}}, "ground_state": {"method": "r²SCAN", "program": "dft", "energy_above_hull_meV_per_atom": 5, "magnetic_order": "antiferromagnetic"}, "notes_on_the_results": {"notes": ["In the calculated order, spins are parallel out to 2.48 Å, and opposed in all of the Fe–Fe pairs at 3.79 Å and in none at 4.29 Å. The real crystal's pattern can be another.", "Spin–orbit coupling is added to the collinear state by second variation. In r²SCAN the spin moments within atomic spheres are Fe ±2.21 μB.", "The spins lie in the plane at right angles to c. Along c they cost 0.087 meV per magnetic atom more, so K = −0.52 MJ/m³, to within about 0.01 from the k-points and how they are summed.", "In meV per magnetic atom, the energy along a less that along c is made of +0.008 from spin–orbit coupling in second variation with smearing, −0.003 from removing the smearing and −0.092 from the dipolar fields between the atoms (without a sample's shape). Half the change in each element's spin–orbit energy is Sc −0.007, Fe +0.029, Si −0.015. That splits what two elements cause together equally between them, and would add up to the first part if second order were exact.", "Orbital moments are means over a site's atoms, projected on orthogonalised (Löwdin) atomic orbitals, in second variation, and positive where parallel to the atom's spin.", "The elements' parts nearly cancel, so second variation may be far off a self-consistent result.", "The dipolar part is summed over the spin density of the run without spin–orbit coupling. It leaves out each atom's field on itself, taking an atom to be all the points that lie nearest to it. With touching spheres as the atoms, it would be −0.091 meV per magnetic atom, in place of −0.092.", "In its projected form, r²SCAN sees the spin density only along the direction that is being tested, so a tilt of the spins away from that direction has no exchange field. Symmetry lets the spins cant when they lie along some of these directions. The projected form leaves out the energy of that canting, which can exceed the whole anisotropy, and reverse its sign.", "The finest k-mesh has 2,560 points. The directions' energies are summed on it by tetrahedra, which have no smearing but converge more slowly with the k-mesh. The density, the spin and orbital moments and the elements' shares have a Gaussian smearing of 0.1 eV. The PAW data and the cutoff, of 561 eV, are the defaults of the DFT code."]}, "run_times": {"this_property": ["r²SCAN single point (12 atoms, 320 k-points, spin-polarised): 29 s on 4 vCPUs (Intel Xeon).", "NumPy and SciPy, dipolar sum over the spin density: 8 s on 4 vCPUs (Intel Xeon).", "r²SCAN single point with force-theorem magnetic anisotropy, continued from the converged state (12 atoms, 320 k-points, 2,560-point k-mesh for the non-self-consistent bands, spin-polarised): 5.0 min on 4 vCPUs (Intel Xeon).", "Together these used 23 vCPU-minutes."]}}